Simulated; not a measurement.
{"subject": "Segregation of S in place of Si to the coincidence interface of tetragonal MoSi2(110) with Ti(0001)", "series": ["Guests in place of Si at the coincidence interface of tetragonal MoSi2(110) with Ti(0001), in which the guest changes", "S in place of Si at the interfaces of MoSi2 (C11b), in which the other material or the faces that meet changes"], "method": "Plane-wave PAW r²SCAN, at a cutoff of 450 eV, with no spin–orbit coupling, zero-point energy or entropy. The periodic cell has 108 sites and one guest for every 0.71 nm² of the interface, 9.0 Å from its images. Its size is fixed, and its second interface, whose atoms are held, is 13.5 Å away across the MoSi2. The learned potential PET-MAD proposed forms at the interface from 62 starts. r²SCAN relaxed 7 of those forms, mostly the likeliest to be lowest. The perfect crystal, in a cell of 81 sites, was searched likewise. Throughout, the perfect crystal included, the guest replaces one Si atom. It may prefer another sort of site, which isn't compared here. A guest beside a vacancy wasn't tried, and a large one may lie lower there. Nor was it tried on the sites of the Ti or inside that, where it may lie lower. Relaxations ran to 0.015 eV/Å, looser than the program's default, on 6 k-points with a Gaussian smearing of 0.25 eV. Each energy is a single point on 35 k-points, at a smearing of 0.15 eV, with a search for lower electronic states, extrapolated to no smearing. In those the program solves a few k-points and interpolates to the rest, which isn't its default, and the search's trials take a coarser mesh. The other cells' meshes are about as dense. The other methods are such single points on r²SCAN's lowest structures, scaled to their own volume of MoSi2: PBEsol (330 eV, lengths × 0.9978) and RPBE (330 eV, lengths × 1.0101). Neighbours are an element's atoms up to 1.25 times as far as its nearest. A Bader charge is left out where the program warned that the basins are ill-defined. A segregation energy is a form's energy less that of the guest's lowest form in the perfect crystal, so a negative one means that the interface binds it. The perfect crystal's lowest form was also relaxed in r²SCAN in a cell of 432 sites. That changes its lowest energy by -0.15 eV in r²SCAN, -0.11 eV in PBEsol and -0.08 eV in RPBE, and the segregation energies count from there. Whether the guest would dissolve or precipitate isn't tested.", "known_errors": "In our tests on 6 cases at interfaces, twice the area moved the lowest segregation energy by 0.04 eV on average (8% of the mean size, and at most 0.11 eV), and the change in the work of separation by 0.07 eV on average (8% of the mean size, and at most 0.18 eV). Harder searches on other potentials found a form over 0.05 eV lower, in the bulk or at the interface, in none of 20 random cases, and on the faces in 4 of 20. None of those tests had a compound wire or SiO2. In MoSi2 and WSi2 a defect's energy can converge slowly with the cell's size. So a weak binding's sign may differ at a lower coverage. ", "lab_check": "Too few measurements could be compared to pass or fail our segregation energies at interfaces. Against the only one, a loosely measured enthalpy at Al's interface with Al₂O₃, r²SCAN bound the guest too weakly, by 57% of the measured size.", "clean_interface": {"method": "r²SCAN", "surface_cells_of_wire_and_partner": [4, 9], "angle_between_their_shortest_lattice_vectors_deg": 0.1, "wire_strain_percent": 0, "partner_principal_strains_percent": [2.8, 2.5], "wire_thickness_A": 13.5, "partner_thickness_A": 9.2, "wire_atoms_in_a_full_layer": 12, "wire_atoms_added_at_the_interface": 0, "wires_outer_layers": [{"atoms": 12, "spacing_from_the_partners_first_layer_A": 2.31}], "pairs_across_the_interface": {"Mo-Ti": {"shortest_A": 2.55, "within_3.77_A": {"pairs_per_nm2": 26.8, "mean_A": 3.3}}, "Si-Ti": {"shortest_A": 2.43, "within_3.25_A": {"pairs_per_nm2": 24.0, "mean_A": 2.73}}}, "work_of_separation_J_m2": 3.98, "work_of_parting_one_layer_within_the_wire_J_m2": 3.75, "found_by": "learned potentials' searches over translations and the number of the wire's formula units, with the lowest forms relaxed in r²SCAN. The orientation and termination were chosen, and the interface was kept sharp."}, "doubts": ["Some of these results are doubtful; see the notes after them."], "in_the_perfect_crystal": [{"form": "in place of Si", "r²SCAN": {"site_without_the_guest": {"neighbours": "9 Si at a mean 2.88 Å and 5 Mo at a mean 2.60 Å", "Voronoi_volume_A3": 13.4}, "guest_to_neighbours_A": {"Mo": [2.54, 2.54, 2.54, 2.54, 2.64], "Si": [2.62, 2.72, 2.72, 2.72, 2.72, 3.22, 3.22, 3.22, 3.22]}, "guest_Voronoi_volume_A3": 13.6, "largest_move_of_the_host_A": 0.09, "guest_Bader_charge_e": -0.89}}], "at_the_interface": [{"form": "in place of Si, 1.4 Å from the plane (the tightest site)", "such_places_per_nm2": 1.41, "r²SCAN": {"site_without_the_guest": {"neighbours": "4 Mo at a mean 2.57 Å, 6 Si at a mean 2.69 Å and 1 Ti at a mean 2.43 Å", "Voronoi_volume_A3": 12.7}, "guest_to_neighbours_A": {"Ti": [2.31], "Mo": [2.41, 2.56, 2.59, 2.59], "Si": [2.55, 2.65, 2.65, 2.68, 3.09, 3.09]}, "guest_Voronoi_volume_A3": 12.9, "largest_move_of_the_host_A": 0.13, "segregation_energy_eV": -1.64}}, {"form": "in place of Si, 1.4 Å from the plane", "such_places_per_nm2": 1.41, "r²SCAN": {"site_without_the_guest": {"neighbours": "4 Mo at a mean 2.56 Å, 6 Si at a mean 2.70 Å and 1 Ti at a mean 2.44 Å", "Voronoi_volume_A3": 12.7}, "guest_to_neighbours_A": {"Ti": [2.31], "Mo": [2.41, 2.57, 2.57, 2.57], "Si": [2.56, 2.67, 2.67, 2.67, 3.1, 3.1]}, "guest_Voronoi_volume_A3": 13.0, "largest_move_of_the_host_A": 0.14, "segregation_energy_eV": -1.61}}, {"form": "in place of Si, 0.5 Å from the plane", "such_places_per_nm2": 2.82, "r²SCAN": {"site_without_the_guest": {"neighbours": "4 Si at a mean 2.65 Å, 4 Mo at a mean 2.64 Å and 3 Ti at a mean 2.84 Å", "Voronoi_volume_A3": 14.1}, "guest_off_that_site_A": 0.89, "guest_to_neighbours_A": {"Si": [2.31], "Ti": [2.37, 2.38, 2.44], "Mo": [2.41, 2.42]}, "guest_Voronoi_volume_A3": 14.2, "largest_move_of_the_host_A": 0.25, "segregation_energy_eV": -1.46}}, {"form": "in place of Si, 1.0 Å from the plane", "such_places_per_nm2": 2.82, "r²SCAN": {"site_without_the_guest": {"neighbours": "4 Mo at a mean 2.64 Å, 4 Si at a mean 2.65 Å and 3 Ti at a mean 2.86 Å", "Voronoi_volume_A3": 14.2}, "guest_to_neighbours_A": {"Ti": [2.48, 2.48], "Mo": [2.51, 2.56, 2.6, 3.01], "Si": [2.66, 2.74, 2.8, 2.98]}, "guest_Voronoi_volume_A3": 14.4, "largest_move_of_the_host_A": 0.14, "segregation_energy_eV": -1.2}}, {"form": "in place of Si, 1.1 Å from the plane", "such_places_per_nm2": 1.41, "r²SCAN": {"site_without_the_guest": {"neighbours": "4 Mo at a mean 2.64 Å, 4 Si at a mean 2.67 Å and 3 Ti at a mean 2.84 Å", "Voronoi_volume_A3": 14.2}, "guest_to_neighbours_A": {"Ti": [2.47, 2.47], "Mo": [2.54, 2.54, 2.65, 2.95], "Si": [2.69, 2.79, 2.79, 2.96]}, "guest_Voronoi_volume_A3": 14.5, "largest_move_of_the_host_A": 0.11, "segregation_energy_eV": -1.16}}, {"form": "in place of Si, 1.1 Å from the plane (the roomiest site)", "such_places_per_nm2": 1.41, "r²SCAN": {"site_without_the_guest": {"neighbours": "4 Mo at a mean 2.63 Å, 4 Si at a mean 2.67 Å and 3 Ti at a mean 2.87 Å", "Voronoi_volume_A3": 14.2}, "guest_to_neighbours_A": {"Ti": [2.48, 2.48], "Mo": [2.55, 2.55, 2.63, 3.02], "Si": [2.72, 2.78, 2.78, 2.97]}, "guest_Voronoi_volume_A3": 14.6, "largest_move_of_the_host_A": 0.11, "segregation_energy_eV": -1.16}}], "lowest_form": {"segregation_energy_eV": {"r²SCAN": -1.64, "PBEsol": -1.57, "RPBE": -1.53}, "agreement": "The methods agree on the sign. In r²SCAN, PBEsol and RPBE the interface binds the guest. They span 0.11 eV, or 7% of the largest."}, "cohesion": {"method": "The cell is parted between its two materials by 13 Å of vacuum, with a dipole correction, and relaxed. The change in the work of separation is the guest's energy on the faces less that in its lowest form at the interface (Rice and Wang's measure), so a positive one strengthens it and a negative one embrittles it. This is ideal brittle parting, with no plasticity, and it matters only as far as the guest gathers there. r²SCAN relaxed 3 forms on the faces, all but one from the potential. The two materials stay joined at the cell's second interface.", "lab_check": "This sort missed its lab check, of the sign of a guest's effect on adhesion. With the guest in the lowest form that counted on either face, r²SCAN (in some cases r²SCAN+rVV10) had the right sign in 12 of 13 cases where it lowers a measured adhesion, and in 6 of 11 where it raises one (3 of 11 before we found values on oxides' faces unsound, and stopped counting them). With the guest kept on the wire's face those were 9 of 13 and 9 of 11. Most of the measurements are loose, and a bare face can be far more reactive than a real one.", "doubts": ["Some of these results are doubtful; see the notes after them."], "with_the_guest_on_the_face_of_the_wire": {"form": "1.2 Å beyond the outermost plane of the face of MoSi2, with one Si site left empty 1.7 Å away", "r²SCAN": {"site_without_the_guest": {"neighbours": "4 Si at a mean 2.61 Å and 4 Mo at a mean 2.61 Å"}, "guest_off_that_site_A": 1.72, "guest_to_neighbours_A": {"Si": [2.11], "Mo": [2.56, 2.6]}, "largest_move_of_the_host_A": 0.26, "guest_Bader_charge_e": -1.2, "change_in_work_function_eV": 0.35, "segregation_energy_eV": -2.62}, "change_in_work_of_separation_eV_per_guest": {"r²SCAN": -0.98, "PBEsol": -0.41, "RPBE": -0.99}, "at_this_coverage": {"r²SCAN": {"J_m2": -0.22, "percent_of_the_clean_work": -5.6}}, "agreement": "The methods agree on the sign. In r²SCAN, PBEsol and RPBE it lowers the work of this parting, which isn't the easiest. They span 0.58 eV, or 59% of the largest."}, "with_the_guest_on_the_face_of_the_other_material": {"form": "1.6 Å beyond the outermost plane of the face of Ti, with one Si site left empty on the other face", "r²SCAN": {"site_without_the_guest": {"neighbours": "4 Si at a mean 2.61 Å and 4 Mo at a mean 2.61 Å"}, "guest_to_neighbours_A": {"Ti": [2.39, 2.4, 2.41]}, "largest_move_of_the_host_A": 0.11, "change_in_work_function_eV": 0.34, "segregation_energy_eV": -4.12}, "change_in_work_of_separation_eV_per_guest": {"r²SCAN": -2.48, "PBEsol": -1.83, "RPBE": -2.48}, "at_this_coverage": {"r²SCAN": {"J_m2": -0.56, "percent_of_the_clean_work": -14.1}}, "agreement": "The methods agree on the sign. In r²SCAN, PBEsol and RPBE it lowers the work of separation of the interface. They span 0.65 eV, or 26% of the largest."}, "notes_on_the_results": {"doubts": ["In r²SCAN, PBEsol and RPBE, on the faces, the cell without the guest is magnetic, and the guest can change its moments.", "The clean MoSi2 parts more easily within itself, so this isn't where the joint would break, and its own atoms may also gain by staying on the other face."]}}, "structure": {"about": "The lowest form at the interface, relaxed in r²SCAN, in Å, from the guest outwards. The interface is normal to z.", "cell": [[9.035, 0.0, 0.0], [4.496, 7.837, 0.0], [-0.394, -0.228, 22.774]], "atoms": "S 0.00 0.00 0.00; Ti 0.02 0.01 2.31; Mo 1.12 0.65 -2.03; Si -1.16 -0.67 -2.17; Mo -2.22 -1.28 0.10; Mo 2.24 -1.29 0.12; Mo 0.00 2.59 0.12; Si -0.01 -2.63 0.31; Si -2.29 1.31 0.31; Si 2.30 1.33 0.30; Si 1.14 -1.99 -2.08; Si -1.15 1.98 -2.08; Ti 1.56 2.59 2.51; Ti 3.03 0.06 2.52; Ti -1.58 2.58 2.52; Ti 1.46 -2.65 2.52; Ti -2.99 0.07 2.56; Ti -1.43 -2.63 2.56; Si 3.38 -0.64 -2.05; Si 1.12 3.26 -2.05; Mo -1.12 -3.26 -2.05; Mo -3.39 0.65 -2.05; Si 0.02 0.01 -4.34; Si 3.40 1.97 -1.99; Si -3.36 -1.94 -2.14; Si -2.30 -3.84 0.35; Si -4.48 -0.08 0.35; Ti 0.01 1.67 4.72; Ti 1.46 -0.83 4.72; Si 2.26 1.31 -4.33; Mo 0.00 2.60 -4.33; Mo 2.26 -1.30 -4.33; Ti -1.45 -0.84 4.77; Si -2.28 1.30 -4.33; Si -0.01 -2.63 -4.33; Mo -2.26 -1.31 -4.35; Si -4.48 -2.60 -0.10; Mo 4.52 2.62 0.23; Ti -4.49 -2.60 2.33; Ti 4.51 2.61 2.79; Ti 2.97 1.72 4.85; Ti -3.02 1.72 4.85; Ti -0.01 -3.48 4.85; Si 2.26 3.92 -4.32; Si 4.53 0.01 -4.32; Ti -4.52 -0.89 4.74; Ti -3.02 -3.48 4.74; Mo 1.13 0.65 -6.57; Si -1.14 -0.66 -6.59; Mo 4.51 2.61 -4.31; Si 5.63 3.26 -1.98; Si -4.53 -2.63 -4.36; Mo -5.66 -3.28 -2.11; Si -1.12 1.97 -6.61; Si 1.15 -1.96 -6.61; Ti -0.04 -0.03 7.07; Mo -3.39 0.65 -6.58; Mo -1.12 -3.27 -6.58; Si 1.10 3.26 -6.61; Si 3.38 -0.67 -6.61; Ti -1.49 2.60 7.00; Ti 1.51 -2.59 7.00; Si 3.40 1.97 -6.57; Si -3.39 -1.96 -6.60; Ti -2.96 -0.04 7.12; Ti -1.51 -2.55 7.12; Si -6.68 -3.87 0.32; Ti 3.02 0.02 7.11; Ti 1.52 2.61 7.11; Ti -5.97 -3.46 4.69; Ti -4.47 -2.59 7.00; Si 0.03 0.02 -8.80; Ti 4.47 2.59 7.16; Si 6.77 3.92 -4.35; Si 2.23 1.29 -8.79; Mo -2.28 -1.32 -8.82; Mo -0.01 2.61 -8.87; Mo 2.27 -1.31 -8.87; Si -2.26 1.31 -8.88; Si 0.01 -2.62 -8.88; Si 5.63 3.26 -6.59; Mo -5.64 -3.27 -6.60; Ti -0.06 1.75 9.29; Ti 1.49 -0.93 9.29; Ti -1.51 -0.88 9.51; Si 2.25 3.92 -8.88; Ti -2.97 1.78 9.34; Si 4.52 -0.01 -8.88; Ti 0.06 -3.47 9.34; Ti 2.98 1.72 9.50; Mo 4.54 2.63 -8.82; Si -4.52 -2.62 -8.95; Ti -4.53 -0.93 9.35; Ti -3.06 -3.47 9.35; Si -1.10 -0.64 -10.83; Mo 1.13 0.65 -11.04; Ti -6.02 -3.49 9.05; Si -1.10 1.88 -11.26; Si 1.09 -1.90 -11.26; Si 3.37 1.95 -10.83; Mo -3.39 0.66 -11.06; Mo -1.12 -3.27 -11.06; Si 1.16 3.21 -11.25; Si 3.36 -0.60 -11.25; Si -3.31 -1.92 -11.23; Si 6.78 3.93 -8.95; Mo -5.64 -3.27 -11.17; Si 5.58 3.23 -11.23"}, "notes_on_the_results": {"doubts": ["Some forms at the interface were set aside, since their host stayed below the clean cell's energy without the guest. So that cell isn't its own lowest form.", "A form at the interface that relaxed about 1.7 eV lower isn't counted, since in it the host took a lower form of its own, whose gain isn't in that figure."]}, "run_times": ["relaxations with the learned potential PET-MAD, which propose the guest's sites, 3 runs (81 to 108 atoms): 40 to 167 s each on 16 vCPUs (AMD EPYC, Intel Xeon).", "r²SCAN relaxation, 13 runs (81 to 108 atoms): 43 to 567 s each on 8 vCPUs (AMD EPYC).", "r²SCAN single point, with a search for lower electronic states, in the DFT code, 11 runs (81 to 108 atoms): 231 to 2,920 s each on 8 vCPUs (AMD EPYC, Intel Xeon).", "PBEsol stresses of the perfect crystal, for its lattice, in the DFT code (3 atoms): 20 s on 16 vCPUs (AMD EPYC).", "PBEsol single point, with a search for lower electronic states, in the DFT code, 6 runs (81 to 108 atoms): 74 to 1,249 s each on 8 vCPUs (AMD EPYC, Intel Xeon).", "RPBE stresses of the perfect crystal, for its lattice, in the DFT code (3 atoms): 19 s on 16 vCPUs (AMD EPYC).", "RPBE single point, with a search for lower electronic states, in the DFT code, 6 runs (81 to 108 atoms): 99 to 1,255 s each on 8 vCPUs (AMD EPYC, Intel Xeon).", "r²SCAN relaxation, in which at least one calculation stopped for want of memory, 5 runs: 247 to 1,415 s each on 8 vCPUs (AMD EPYC, AMD EPYC 9755, Intel Xeon).", "r²SCAN relaxation (108 atoms): 30 s on one H200.", "r²SCAN relaxation, 3 runs (108 atoms): 611 to 2,063 s each on 16 vCPUs (AMD EPYC, Intel Xeon, Intel Xeon 6975P-C).", "r²SCAN relaxation, 2 runs (108 to 432 atoms): 20 to 24 s each on one H100.", "r²SCAN single point, with a search for lower electronic states, in the DFT code (108 atoms): 89 s on one H200.", "r²SCAN single point, with a search for lower electronic states, in the DFT code (108 atoms): 3,076 s on 16 vCPUs (AMD EPYC).", "r²SCAN single point, with a search for lower electronic states, in the DFT code, 3 runs (108 to 432 atoms): 57 to 77 s each on one H100.", "PBEsol single point, with a search for lower electronic states, in the DFT code (108 atoms): 2,504 s on 16 vCPUs (Intel Xeon).", "PBEsol single point, with a search for lower electronic states, in the DFT code (108 atoms): 39 s on one H200.", "RPBE single point, with a search for lower electronic states, in the DFT code (108 atoms): 2,085 s on 16 vCPUs (Intel Xeon).", "RPBE single point, with a search for lower electronic states, in the DFT code (108 atoms): 40 s on one H200.", "PBEsol single point, with a search for lower electronic states, in the DFT code, 3 runs (108 to 432 atoms): 21 to 59 s each on one H100.", "RPBE single point, with a search for lower electronic states, in the DFT code, 3 runs (108 to 432 atoms): 19 to 56 s each on one H100.", "rev-vdW-DF2 stresses of the perfect crystal, for its lattice, in the DFT code (3 atoms): 36 s on 16 vCPUs (Intel Xeon).", "rev-vdW-DF2 single point, with a search for lower electronic states, in the DFT code, 2 runs (81 atoms): 99 to 112 s each on 8 vCPUs (AMD EPYC).", "rev-vdW-DF2 single point, with a search for lower electronic states, in the DFT code, 2 runs (432 atoms): 23 to 34 s each on one H100."]}